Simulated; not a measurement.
{"formula": "SrAl2O4", "space_group": "Ama2", "property": "orbital make-up of the electronic states", "method": {"name": "r²SCAN, with Löwdin's projections of the states", "program": "our DFT code", "known_error": "In our tests on 61 crystals, our DFT code and VASP agreed within 0.05 eV on a centre and 1 point on a share nine times in ten, but another choice of orbitals often changes a share by 10 to 60% of itself, and typically moves a centre by 0.1 eV, or by 0.3 for an early metal's d and 0.7 for a metal's p."}, "notes": ["Our DFT code projects the states on free atoms' orbitals, made orthogonal by Löwdin's method, and our own script averages over energy, so counts and shares are approximate.", "A shell's centre is the mean energy of the middle 80% of its filled states, over all its element's atoms, and its marks are the means around their 10% and 90% points. Its count includes its share of the bonds, so a formally empty shell has one too.", "What a shell has below the lowest energy that is counted, as in the 2s bands of N, O and F, is left out, so its count can be short.", "Energies are from the valence-band top, and states are counted down to −12 eV. A shell may have gaps between its marks, so its centre is a mean and needn't be a level. Weight in a distant band can pull a mark far out, and the centre too.", "The shares of the highest filled and the lowest empty state are means over any states that are degenerate with them. Those within 0.3 eV can differ, since a flatter band nearby can outweigh that state.", "The empty d shell of Sr is projected on for the shares, and not for the counts.", "The d shell of Sr is wide enough to take in part of the neighbours' states, so its weight in the filled states can be too high.", "The remaining notes are on the crystal's structure and ground state.", "The gap in r²SCAN is typically 20 to 30% too narrow, by our tests."], "caution": "Some of these results are doubtful; see the notes after them.", "structure": {"cell": {"a": 8.49, "b": 8.859, "c": 5.127}, "sites": [["Sr", "4b", 0.25, 0.0043, 0], ["Al", "8c", 0.054, 0.1744, 0.4664], ["O", "4a", 0, 0, 0.3334], ["O", "4b", 0.25, 0.2033, 0.3744], ["O", "8c", 0.0449, 0.1774, 0.8085]], "relaxed_in": "r²SCAN", "starting_structure": "a calculated one from the Open Quantum Materials Database"}, "values": {"filled_shells": {"Al 3p": {"electrons_per_atom": 0.7, "centre_eV": -2.88, "lower_mark_eV": -4.2, "upper_mark_eV": -1.4}, "O 2p": {"electrons_per_atom": 5.3, "centre_eV": -1.88, "lower_mark_eV": -4.1, "upper_mark_eV": -0.4}}, "shares_within_0.3_eV_of_the_valence_band_top_percent": {"O 2p": 96, "Sr 4d": 2, "Al 3p": 1, "the rest": 2}, "shares_within_0.3_eV_of_the_conduction_band_bottom_percent": {"Sr 4d": 9, "O 2p": 4, "Al 3p": 3, "the rest": 83}, "shares_of_the_highest_filled_state_percent": {"O 2p": 98, "the rest": 2}, "shares_of_the_lowest_empty_state_percent": {"Sr 4d": 8, "Al 3p": 2, "O 2p": 2, "the rest": 88}}, "ground_state": {"method": "r²SCAN", "program": "our DFT code", "energy_above_hull_meV_per_atom": 15, "magnetic_order": "none"}, "notes_on_the_results": {"notes": ["The rest of the states lies in shells that aren't named, such as most elements' outer s, or in no orbital, as between the atoms. At the conduction-band bottom it is so large that the named shells are a poor description. Most metals' empty p shells aren't projected on, so their neighbours' counts and shares take in part of that weight.", "The remaining notes are on the crystal's structure and ground state.", "The crystal lies 15 meV per atom above another structure of this formula, a measured one (COD 2002284) in space group P2_1."]}, "run_times": {"this_property": ["Our DFT code, r²SCAN single point with density of states, 2 runs (14 atoms, 108 k-points, 1,183-point k-mesh for the density of states): 27 to 35 s each on 16 vCPUs (AMD EPYC).", "Of these, the runs added for the analysis of the shells (methods run: r²SCAN) used 7.2 vCPU-minutes.", "Of these, the runs added for the analysis of the band edges (methods run: r²SCAN) used 9.3 vCPU-minutes.", "A calculation may also rest on runs that weren't added for it."]}}